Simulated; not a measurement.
{"formula": "WTc2Se4", "space_group": "P1", "property": "electric field gradients and quadrupole couplings", "method": {"name": "r²SCAN", "program": "dft", "known_error": "In our tests on 74 crystals, 83 quadrupole couplings of various elements lay typically 10% from the measured ones, and within 25% four times in five, though small ones can be far off."}, "notes": ["The gradients are for atoms at rest. Vzz is the tensor's principal value of largest size. A coupling is the size of eQVzz/h, for the isotope's tabulated quadrupole moment Q (Stone, IAEA, INDC(NDS)-0833, 2021). A site's number counts its element's sites in the structure's order.", "Spin–orbit coupling is left out, which can move the gradients at and beside W. In our tests it moved some heavy elements' by next to nothing, and Bi's in Bi₂Se₃ by over half.", "We haven't compared a gradient at W1 and W2 with measurement, so the known error doesn't cover it."], "caution": "Some of these results are doubtful; see the notes after them.", "structure": {"cell": {"a": 6.741, "b": 6.709, "c": 6.707, "alpha": 93.54, "beta": 93.1, "gamma": 93.8}, "sites": [["W", "1a", 0, 0, 0], ["W", "1a", 0.1371, 0.1741, 0.695], ["Tc", "1a", 0.0396, 0.3481, 0.2162], ["Tc", "1a", 0.1762, 0.5221, 0.9084], ["Tc", "1a", 0.3497, 0.2138, 0.0433], ["Tc", "1a", 0.8288, 0.3098, 0.8674], ["Se", "1a", 0.2097, 0.0366, 0.3292], ["Se", "1a", 0.3202, 0.8847, 0.8299], ["Se", "1a", 0.3685, 0.5428, 0.2367], ["Se", "1a", 0.4661, 0.3859, 0.731], ["Se", "1a", 0.7109, 0.1382, 0.1799], ["Se", "1a", 0.801, 0.9774, 0.6675], ["Se", "1a", 0.8639, 0.6325, 0.0785], ["Se", "1a", 0.9644, 0.493, 0.5809]], "relaxed_in": "r²SCAN", "starting_structure": "a guess, made by putting other elements into another crystal's structure, and relaxing or resizing it with learned potentials"}, "values": {"sites": {"W1": {"Vzz_1e21_V_per_m2": 11.6, "asymmetry": 0.89}, "W2": {"Vzz_1e21_V_per_m2": -11.1, "asymmetry": 0.46}, "Tc1": {"Vzz_1e21_V_per_m2": 6.09, "asymmetry": 0.96, "Vzz_axis": "at 71° to its shortest bond (to Se)", "isotope": "99Tc", "quadrupole_coupling_size_MHz": 19.0, "highest_NQR_line_MHz": 2.92}, "Tc2": {"Vzz_1e21_V_per_m2": -5.74, "asymmetry": 0.59, "Vzz_axis": "at 27° to its shortest bond (to Se)", "isotope": "99Tc", "quadrupole_coupling_size_MHz": 17.9, "highest_NQR_line_MHz": 2.9}, "Tc3": {"Vzz_1e21_V_per_m2": -7.94, "asymmetry": 0.61, "Vzz_axis": "at 30° to its shortest bond (to Se)", "isotope": "99Tc", "quadrupole_coupling_size_MHz": 24.8, "highest_NQR_line_MHz": 4.0}, "Tc4": {"Vzz_1e21_V_per_m2": -6.68, "asymmetry": 0.62, "Vzz_axis": "at 25° to its shortest bond (to Se)", "isotope": "99Tc", "quadrupole_coupling_size_MHz": 20.8, "highest_NQR_line_MHz": 3.36}, "Se1": {"Vzz_1e21_V_per_m2": -12.0, "asymmetry": 0.3}, "Se2": {"Vzz_1e21_V_per_m2": 11.0, "asymmetry": 0.55}, "Se3": {"Vzz_1e21_V_per_m2": -2.99, "asymmetry": 0.37}, "Se4": {"Vzz_1e21_V_per_m2": -12.3, "asymmetry": 0.58}, "Se5": {"Vzz_1e21_V_per_m2": -11.2, "asymmetry": 0.63}, "Se6": {"Vzz_1e21_V_per_m2": 8.57, "asymmetry": 0.47}, "Se7": {"Vzz_1e21_V_per_m2": -7.55, "asymmetry": 0.38}, "Se8": {"Vzz_1e21_V_per_m2": 10.2, "asymmetry": 0.35}}}, "ground_state": {"method": "r²SCAN", "program": "dft", "energy_above_hull_meV_per_atom": 0, "magnetic_order": "none"}, "notes_on_the_results": {"notes": ["By Löwdin's projections, Tc1's d orbitals hold 6.05 electrons, and dxy + dx²−y² − (dxz + dyz)/2 − dz² is +0.15, with z along the axis of Vzz; Tc3's d orbitals hold 6.07 electrons, and dxy + dx²−y² − (dxz + dyz)/2 − dz² is −0.21, with z along the axis of Vzz; Tc4's d orbitals hold 6.07 electrons, and dxy + dx²−y² − (dxz + dyz)/2 − dz² is −0.14, with z along the axis of Vzz. These counts move charge from anions to cations, so they compare only between sites with like neighbours, and to about 0.03 electron. A positive imbalance makes Vzz more positive, but uneven p orbitals, which aren't counted, often outweigh it.", "Where the asymmetry is near 1, Vzz's sign and axis say little.", "The remaining notes are on the crystal's structure and ground state.", "At its size, the gap in r²SCAN is typically 20 to 40% too narrow, by our tests, and can be under half the real one."]}, "run_times": {"this_property": ["r²SCAN single point with electric field gradients (14 atoms, 128 k-points): 87 s on 16 vCPUs (Intel Xeon).", "r²SCAN single point (14 atoms, 128 k-points): 76 s on 16 vCPUs (Intel Xeon).", "Together these used 43 vCPU-minutes."]}}